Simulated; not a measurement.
{"formula": "CaPtZn", "space_group": "P-62m", "property": "Bader charges", "method": {"name": "r²SCAN, with Bader's analysis of the density", "program": "our DFT code", "known_error": "In our tests on over 100 crystals, our DFT code's and VASP's mean charges of an element differed by 0.01 e in the median, and by about 0.3 e at most, in perchlorates, where our DFT code's match a calculation with all the electrons."}, "notes": ["Sites are numbered by element in the order of the structure's list, and are given only where an element's atoms differ by 0.05 e or more.", "A Bader charge is not an oxidation state: in a salt it's usually smaller, and in an alloy it also counts how the atoms share the space.", "Our own script averages the atoms' charges, and gives any maximum of the density on a bond between two like atoms of a non-metal or metalloid to those atoms.", "Electrons between the atoms, as in an electride, count as an atom's unless the density has a maximum there.", "The values leave out spin–orbit coupling."], "caution": "The crystal's structure or ground state is in some doubt; see the notes after the results.", "structure": {"cell": {"a": 7.038, "c": 4.105}, "sites": [["Ca", "3f", 0.4144, 0, 0], ["Pt", "1a", 0, 0, 0], ["Pt", "2d", "1/3", "2/3", 0.5], ["Zn", "3g", 0.759, 0, 0.5]], "relaxed_in": "r²SCAN", "starting_structure": "a calculated one from the Open Quantum Materials Database"}, "values": {"mean_charges_e": {"Ca": 1.37, "Pt": -1.54, "Zn": 0.17}, "charges_of_unlike_sites_e": {"Pt1": -1.47, "Pt2": -1.58}, "mean_basin_volumes_Å3": {"Ca": 13.0, "Pt": 29.2, "Zn": 16.5}}, "ground_state": {"method": "r²SCAN", "program": "our DFT code", "energy_above_hull_meV_per_atom": 40, "magnetic_order": "none"}, "notes_on_the_results": {"notes": ["The remaining notes are on the crystal's structure and ground state.", "The crystal lies 40 meV per atom above another structure of this formula, one built by analogy with a form of CaPdZn, in space group Pnma."]}, "run_times": {"this_property": ["Our DFT code, r²SCAN single point with Bader charges (9 atoms, 588 k-points): 22 s on 4 vCPUs (AMD EPYC)."]}}